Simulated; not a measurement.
{"material": "amorphous Ti₈₅W₈Zr₇ oxide", "nominal_atomic_percent": {"O": 67.53, "Ti": 27.6, "W": 2.6, "Zr": 2.27}, "how_its_cells_were_made": "The learned potential PET-MAD-S 1.6 cooled 6 melts of about 102 atoms (starting temperature 2900 to 3100 K) at 64 to 68 K/ps, with its pressure corrected to DFT's, to 45% of their starting temperature, and then to 300 K in a few ps. VASP, in r²SCAN+rVV10 without spin, then relaxed each glass's atoms and volume at 0 K. Springs kept the hot anions from pairing. So fast a quench leaves more disorder than a real glass has, and the composition may really crystallise or unmix.", "cell": "Number 6 of 6. One cell's values scatter about the glass's.", "atoms_in_the_cell": {"O": 69, "Ti": 28, "W": 3, "Zr": 2}, "structure": {"method": "A learned potential's quench, last relaxed in r²SCAN+rVV10 by our DFT code.", "cubic_cell_side_angstrom": 10.751, "positions_angstrom": {"O": [[6.3, 7.67, 10.01], [2.61, 5.98, 6.83], [2.84, 8.15, 2.13], [8.64, 6.45, 3.24], [5.52, 1.77, 1.72], [6.28, 8.29, 3.6], [4.13, 9.82, 4.12], [9.52, 9.57, 10.13], [10.55, 9.59, 5.61], [1.95, 3.66, 8.71], [7.2, 10.21, 0.13], [0.9, 6.52, 9.88], [7.75, 1.44, 7.36], [10.25, 4.28, 3.11], [5.23, 0.53, 6.39], [4.21, 4.48, 5.0], [4.35, 4.69, 2.22], [6.35, 1.45, 9.62], [6.25, 0.67, 3.87], [2.72, 6.5, 4.21], [1.33, 10.29, 7.98], [6.62, 5.46, 1.03], [2.37, 0.37, 5.8], [8.17, 7.93, 1.4], [6.0, 2.84, 5.99], [6.01, 5.73, 6.33], [5.29, 7.36, 1.51], [1.97, 8.9, 10.38], [8.16, 7.53, 5.93], [9.34, 1.74, 9.98], [6.48, 3.58, 3.28], [7.17, 9.31, 8.36], [4.38, 3.82, 7.83], [8.81, 1.19, 2.11], [9.52, 10.43, 7.66], [8.33, 4.62, 5.28], [1.75, 5.66, 1.92], [3.55, 1.55, 8.2], [6.23, 5.95, 3.96], [0.11, 2.12, 7.03], [4.05, 1.86, 4.58], [2.0, 3.58, 3.52], [0.06, 7.06, 4.23], [10.73, 7.41, 7.22], [3.75, 9.33, 7.78], [0.17, 7.99, 1.3], [4.82, 9.81, 9.8], [4.87, 4.14, 10.45], [0.73, 10.5, 1.84], [9.47, 9.54, 3.28], [3.43, 6.5, 10.74], [5.33, 8.34, 6.35], [3.61, 1.26, 10.65], [7.76, 10.13, 5.69], [2.28, 8.46, 5.74], [7.58, 3.04, 1.11], [8.85, 7.0, 9.42], [2.22, 3.24, 0.56], [10.19, 4.25, 0.44], [2.41, 2.95, 6.09], [0.37, 1.2, 4.4], [0.26, 2.2, 1.73], [1.18, 0.57, 10.31], [4.77, 10.15, 1.71], [4.81, 6.62, 8.58], [0.47, 4.99, 5.72], [8.12, 1.94, 4.63], [10.27, 4.72, 8.17], [2.71, 1.17, 2.71]], "Ti": [[10.26, 0.42, 2.99], [9.33, 2.62, 0.73], [1.98, 7.22, 0.86], [5.48, 8.59, 8.42], [5.59, 0.45, 0.09], [9.82, 7.86, 2.79], [0.43, 0.26, 6.71], [6.6, 4.37, 5.03], [3.59, 9.66, 5.96], [7.92, 8.47, 10.47], [1.46, 6.87, 5.68], [5.14, 6.24, 10.58], [9.81, 5.32, 4.43], [0.41, 9.68, 0.19], [4.36, 5.53, 7.2], [4.22, 2.26, 6.54], [6.5, 7.39, 5.32], [3.43, 3.04, 9.47], [0.75, 4.13, 1.65], [0.91, 3.67, 7.13], [2.13, 1.83, 4.55], [5.86, 3.81, 1.27], [6.89, 6.84, 2.45], [1.93, 1.49, 1.02], [4.52, 8.65, 2.63], [7.27, 1.94, 2.92], [9.15, 9.06, 6.49], [4.53, 0.72, 3.12]], "W": [[6.99, 1.0, 5.82], [3.23, 4.9, 3.59], [10.36, 6.41, 8.7]], "Zr": [[2.9, 10.5, 9.26], [8.13, 0.4, 9.13]]}}, "density": {"method": "The volume that VASP's r²SCAN+rVV10 gave after the learned potential's quench.", "known_error": "It was 4% from the measured density (root mean square) in 45 oxide glasses and dense films.", "g_per_cm3": 4.25}, "thermal_conductivity": {"method": "Calculated by the harmonic theory of Allen and Feldman, in r²SCAN+rVV10 without spin, by our plane-wave PAW DFT code. That relaxed the cell's atoms again at its volume, to 0.003 eV/Å, and found its force constants by perturbation theory, at 500 eV and Γ. They were interpolated to 4×4×4 wavevectors, with the long-ranged forces of the Born charges. A mode's diffusivity sums its couplings to the others by the heat flux, and we gave that sum's delta function a Gaussian's standard deviation of 1.2 meV, which is four spacings of the lower half of the modes. The modes have Bose–Einstein statistics, and the structure is frozen at every temperature. Anharmonicity, the long free paths of sound waves, any electrons' heat and a film's interfaces are left out.", "known_error": "It usually reads low, and it failed its check on films. For about 55 bulk oxide glasses at room temperature, it gave a median 0.8 of the measured value, and 0.65 to 1.1 for eight in ten. About a quarter of those were measured as diffusivities, which we multiplied by our own heat capacities. For 19 oxide and nitride films the median was 0.8 too, but that range was 0.5 to 1.6, and it predicted the changes between one laboratory's films no better than assuming none. In–Zn and In–Ga–Zn oxides read 0.45 to 0.75, and no oxide of Hf or Zr could be checked. Other temperatures are nearly unchecked, and the cold values can be much lower still, as Si₃N₄'s was at 100 K.", "at_300_k_w_per_m_k": 1.02, "along_x_y_and_z_at_300_k_w_per_m_k": [1.08, 0.95, 1.02], "by_temperature_w_per_m_k": {"100 K": 0.446, "150 K": 0.66, "200 K": 0.818, "250 K": 0.933, "300 K": 1.02, "400 K": 1.12, "500 K": 1.18, "600 K": 1.22}}, "dielectric_response": {"method": "Perturbation theory in r²SCAN+rVV10 by our DFT code, on a shifted 2×2×2 mesh, with the ions' part from the harmonic modes at Γ. One soft mode can dominate that part in a cell.", "known_error": "These weren't themselves checked against measurements. In 356 oxide cells both constants were a median 2% above those of a method in VASP, whose static constant erred by about 25% against measured oxides. That one was 1.6 to 1.8 times too high for five of nine films with much La or Zr, and only 0.4 to 0.6 of the four highest measured constants, those of Nb₂O₅, SrTa₂O₆, LaLuO₃ and a bismuth borate.", "electronic_dielectric_constant": 5.1, "static_dielectric_constant": 26.5, "mean_born_charges_e": {"O": -2.53, "Ti": 5.25, "W": 5.43, "Zr": 5.71}}, "run_times": ["r²SCAN+rVV10 relaxation, perturbation theory with a field and Allen–Feldman sums in our DFT code (102 atoms): 568 s on 16 vCPUs (AMD EPYC)."]}